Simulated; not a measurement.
{"material": "amorphous B₀.₉Hf₀.₁O₁.₅₅ on GaN", "family": "amorphous insulators on GaN and silicon carbide", "design": {"channel": "GaN", "host": "B", "guest": "Hf", "share": 0.1, "nitrogen": 0}, "what": "one periodic stack of amorphous B₀.₉Hf₀.₁O₁.₅₅ and GaN(0001), with two interfaces", "formula": "Ga120Hf5B46H18N120O88", "method": "Quenched from the melt with the learned potential PET-MAD, and partly relaxed in r²SCAN with the channel's inner planes held. The barriers use this stack's line-up, HSE06 edges for the channel, and dielectric-dependent PBE0 edges for the vibrating glass. The channel is two mirrored halves, whose backs are capped with hydrogen and face each other across a gap.", "check_against_measurements": {"summary": "Barriers for holes were compared with 18 photoemission values from three groups, mostly of simple oxides on GaN. A change of insulator within one group's values was 0.63 eV off, against 1.03 eV for predicting no change, but among the metal oxides alone it was hardly better than predicting no change. Barriers for electrons failed the same check (1.6 eV off, no better than no change), and oxynitrides, the interface's own dipole and the other properties are unchecked.", "properties": {"barrier for holes": {"bar": "missed, with an error in a change of 0.63 eV, where 0.5 was allowed and predicting no change gives 1.03", "least_change_taken_as_resolved": "0.65 eV"}}, "failed": {"barrier for electrons": "an error in a change of 1.63 eV, against a bar of 0.50 and 1.60 for predicting no change"}}, "caveats": ["The hybrid's gaps of these glasses can miss those of real films by about 2 eV either way. Silica's is 9.9 eV against a measured 8.9 (Afanas'ev and Stesmans, 2000), and MgO's barriers on GaN are 2.3 eV for holes and 0.1 for electrons, against a measured 1.2 and 2.8 (Supardan and colleagues, 2019)."], "caution": "Some of these results are doubtful; see the notes after them.", "quench_ps": 14.1, "barriers_ev": {"electrons": 4.318, "holes": 1.998}, "r2scan_gap_at_one_k_point_ev": 2.083, "largest_force_left_ev_angstrom": 0.103, "structure_from_learned_potential": {"lattice_angstrom": [[9.567, 5.524, 0.0], [-9.567, 5.524, 0.0], [0.0, 0.0, 48.248]], "sites_fractional": [["Ga", 0.9964, 0.4996, 0.5784], ["Ga", 0.1657, 0.8327, 0.5794], ["Ga", 0.0001, 0.9956, 0.5788], ["Ga", 0.1708, 0.3305, 0.5815], ["Ga", 0.3227, 0.6595, 0.5827], ["Ga", 0.3385, 0.1663, 0.5794], ["Ga", 0.5096, 0.5003, 0.5823], ["Ga", 0.6574, 0.8301, 0.5816], ["Ga", 0.4959, 0.9961, 0.5858], ["Ga", 0.6533, 0.319, 0.5831], ["Ga", 0.8317, 0.6646, 0.5791], ["Ga", 0.8347, 0.1721, 0.5812], ["N", 0.1623, 0.6652, 0.5671], ["N", 0.3328, 0.9961, 0.5679], ["N", 0.1659, 0.1621, 0.5677], ["N", 0.3384, 0.4985, 0.5699], ["N", 0.4893, 0.826, 0.5683], ["N", 0.4997, 0.3338, 0.5666], ["N", 0.6668, 0.6697, 0.5676], ["N", 0.8322, 0.0006, 0.5696], ["N", 0.6647, 0.1603, 0.5689], ["N", 0.8259, 0.492, 0.5673], ["N", 0.9973, 0.8297, 0.5667], ["N", 0.0042, 0.3329, 0.5684], ["Ga", 0.1671, 0.6669, 0.5271], ["Ga", 0.3346, 0.9995, 0.5278], ["Ga", 0.1672, 0.1664, 0.5273], ["Ga", 0.3353, 0.5007, 0.5286], ["Ga", 0.4979, 0.8327, 0.5285], ["Ga", 0.5008, 0.3341, 0.5272], ["Ga", 0.6659, 0.667, 0.5276], ["Ga", 0.8322, 0.9997, 0.5281], ["Ga", 0.6652, 0.1655, 0.5284], ["Ga", 0.8315, 0.4983, 0.5274], ["Ga", 0.9997, 0.8324, 0.5267], ["Ga", 0.0005, 0.3326, 0.5276], ["N", 0.0, 0.5, 0.5144], ["N", 0.1667, 0.8333, 0.5144], ["N", 0.0, 0.0, 0.5144], ["N", 0.1667, 0.3333, 0.5144], ["N", 0.3333, 0.6667, 0.5144], ["N", 0.3333, 0.1667, 0.5144], ["N", 0.5, 0.5, 0.5144], ["N", 0.6667, 0.8333, 0.5144], ["N", 0.5, 0.0, 0.5144], ["N", 0.6667, 0.3333, 0.5144], ["N", 0.8333, 0.6667, 0.5144], ["N", 0.8333, 0.1667, 0.5144], ["Ga", 0.0, 0.5, 0.4739], ["Ga", 0.1667, 0.8333, 0.4739], ["Ga", 0.0, 0.0, 0.4739], ["Ga", 0.1667, 0.3333, 0.4739], ["Ga", 0.3333, 0.6667, 0.4739], ["Ga", 0.3333, 0.1667, 0.4739], ["Ga", 0.5, 0.5, 0.4739], ["Ga", 0.6667, 0.8333, 0.4739], ["Ga", 0.5, 0.0, 0.4739], ["Ga", 0.6667, 0.3333, 0.4739], ["Ga", 0.8333, 0.6667, 0.4739], ["Ga", 0.8333, 0.1667, 0.4739], ["N", 0.1667, 0.6667, 0.4606], ["N", 0.3333, 1.0, 0.4606], ["N", 0.1667, 0.1667, 0.4606], ["N", 0.3333, 0.5, 0.4606], ["N", 0.5, 0.8333, 0.4606], ["N", 0.5, 0.3333, 0.4606], ["N", 0.6667, 0.6667, 0.4606], ["N", 0.8333, 1.0, 0.4606], ["N", 0.6667, 0.1667, 0.4606], ["N", 0.8333, 0.5, 0.4606], ["N", 0.0, 0.8333, 0.4606], ["N", 1.0, 0.3333, 0.4606], ["Ga", 0.1667, 0.6667, 0.42], ["Ga", 0.3333, 1.0, 0.42], ["Ga", 0.1667, 0.1667, 0.42], ["Ga", 0.3333, 0.5, 0.42], ["Ga", 0.5, 0.8333, 0.42], ["Ga", 0.5, 0.3333, 0.42], ["Ga", 0.6667, 0.6667, 0.42], ["Ga", 0.8333, 1.0, 0.42], ["Ga", 0.6667, 0.1667, 0.42], ["Ga", 0.8333, 0.5, 0.42], ["Ga", 0.0, 0.8333, 0.42], ["Ga", 1.0, 0.3333, 0.42], ["N", 0.0, 0.5, 0.4068], ["N", 0.1667, 0.8333, 0.4068], ["N", 0.0, 0.0, 0.4068], ["N", 0.1667, 0.3333, 0.4068], ["N", 0.3333, 0.6667, 0.4068], ["N", 0.3333, 0.1667, 0.4068], ["N", 0.5, 0.5, 0.4068], ["N", 0.6667, 0.8333, 0.4068], ["N", 0.5, 0.0, 0.4068], ["N", 0.6667, 0.3333, 0.4068], ["N", 0.8333, 0.6667, 0.4068], ["N", 0.8333, 0.1667, 0.4068], ["Ga", 0.0, 0.5, 0.3662], ["Ga", 0.1667, 0.8333, 0.3662], ["Ga", 0.0, 0.0, 0.3662], ["Ga", 0.1667, 0.3333, 0.3662], ["Ga", 0.3333, 0.6667, 0.3662], ["Ga", 0.3333, 0.1667, 0.3662], ["Ga", 0.5, 0.5, 0.3662], ["Ga", 0.6667, 0.8333, 0.3662], ["Ga", 0.5, 0.0, 0.3662], ["Ga", 0.6667, 0.3333, 0.3662], ["Ga", 0.8333, 0.6667, 0.3662], ["Ga", 0.8333, 0.1667, 0.3662], ["N", 0.1667, 0.6667, 0.3529], ["N", 0.3333, 1.0, 0.3529], ["N", 0.1667, 0.1667, 0.3529], ["N", 0.3333, 0.5, 0.3529], ["N", 0.5, 0.8333, 0.3529], ["N", 0.5, 0.3333, 0.3529], ["N", 0.6667, 0.6667, 0.3529], ["N", 0.8333, 1.0, 0.3529], ["N", 0.6667, 0.1667, 0.3529], ["N", 0.8333, 0.5, 0.3529], ["N", 0.0, 0.8333, 0.3529], ["N", 1.0, 0.3333, 0.3529], ["H", 0.3333, 1.0, 0.3318], ["H", 0.1667, 0.1667, 0.3318], ["H", 0.3333, 0.5, 0.3318], ["H", 0.5, 0.8333, 0.3318], ["H", 0.6667, 0.6667, 0.3318], ["H", 0.6667, 0.1667, 0.3318], ["H", 0.8333, 0.5, 0.3318], ["H", 0.0, 0.8333, 0.3318], ["H", 1.0, 0.3333, 0.3318], ["Ga", 0.9978, 0.4966, 0.0059], ["Ga", 0.1595, 0.8331, 0.0], ["Ga", 0.9879, 0.9971, 0.9989], ["Ga", 0.1706, 0.3362, 0.9993], ["Ga", 0.3375, 0.6708, 0.9988], ["Ga", 0.3289, 0.1583, 0.9998], ["Ga", 0.4911, 0.494, 0.999], ["Ga", 0.6582, 0.8264, 0.0023], ["Ga", 0.4976, 0.0002, 0.0026], ["Ga", 0.6671, 0.3312, 0.0009], ["Ga", 0.8245, 0.6583, 0.9987], ["Ga", 0.8289, 0.1609, 0.0029], ["N", 0.1648, 0.6664, 0.0117], ["N", 0.3271, 0.9945, 0.0144], ["N", 0.163, 0.1624, 0.0116], ["N", 0.3314, 0.5038, 0.014], ["N", 0.4964, 0.8354, 0.0152], ["N", 0.4962, 0.3264, 0.0124], ["N", 0.6599, 0.6577, 0.0133], ["N", 0.8257, 0.9939, 0.0151], ["N", 0.6665, 0.1674, 0.0148], ["N", 0.8329, 0.4981, 0.0145], ["N", 0.9889, 0.8292, 0.0123], ["N", 0.9998, 0.3302, 0.0131], ["Ga", 0.1689, 0.6685, 0.0538], ["Ga", 0.3326, 0.9997, 0.0543], ["Ga", 0.1662, 0.1657, 0.053], ["Ga", 0.3339, 0.5013, 0.0537], ["Ga", 0.4997, 0.8336, 0.0546], ["Ga", 0.4992, 0.3326, 0.0533], ["Ga", 0.6656, 0.6649, 0.0535], ["Ga", 0.8325, 0.9984, 0.0546], ["Ga", 0.6666, 0.167, 0.0546], ["Ga", 0.8322, 0.5003, 0.0548], ["Ga", 0.9977, 0.8328, 0.0531], ["Ga", 0.0007, 0.3321, 0.0545], ["N", 0.0, 0.5, 0.0671], ["N", 0.1667, 0.8333, 0.0671], ["N", 0.0, 0.0, 0.0671], ["N", 0.1667, 0.3333, 0.0671], ["N", 0.3333, 0.6667, 0.0671], ["N", 0.3333, 0.1667, 0.0671], ["N", 0.5, 0.5, 0.0671], ["N", 0.6667, 0.8333, 0.0671], ["N", 0.5, 0.0, 0.0671], ["N", 0.6667, 0.3333, 0.0671], ["N", 0.8333, 0.6667, 0.0671], ["N", 0.8333, 0.1667, 0.0671], ["Ga", 0.0, 0.5, 0.1077], ["Ga", 0.1667, 0.8333, 0.1077], ["Ga", 0.0, 0.0, 0.1077], ["Ga", 0.1667, 0.3333, 0.1077], ["Ga", 0.3333, 0.6667, 0.1077], ["Ga", 0.3333, 0.1667, 0.1077], ["Ga", 0.5, 0.5, 0.1077], ["Ga", 0.6667, 0.8333, 0.1077], ["Ga", 0.5, 0.0, 0.1077], ["Ga", 0.6667, 0.3333, 0.1077], ["Ga", 0.8333, 0.6667, 0.1077], ["Ga", 0.8333, 0.1667, 0.1077], ["N", 0.1667, 0.6667, 0.1209], ["N", 0.3333, 1.0, 0.1209], ["N", 0.1667, 0.1667, 0.1209], ["N", 0.3333, 0.5, 0.1209], ["N", 0.5, 0.8333, 0.1209], ["N", 0.5, 0.3333, 0.1209], ["N", 0.6667, 0.6667, 0.1209], ["N", 0.8333, 1.0, 0.1209], ["N", 0.6667, 0.1667, 0.1209], ["N", 0.8333, 0.5, 0.1209], ["N", 0.0, 0.8333, 0.1209], ["N", 1.0, 0.3333, 0.1209], ["Ga", 0.1667, 0.6667, 0.1615], ["Ga", 0.3333, 1.0, 0.1615], ["Ga", 0.1667, 0.1667, 0.1615], ["Ga", 0.3333, 0.5, 0.1615], ["Ga", 0.5, 0.8333, 0.1615], ["Ga", 0.5, 0.3333, 0.1615], ["Ga", 0.6667, 0.6667, 0.1615], ["Ga", 0.8333, 1.0, 0.1615], ["Ga", 0.6667, 0.1667, 0.1615], ["Ga", 0.8333, 0.5, 0.1615], ["Ga", 0.0, 0.8333, 0.1615], ["Ga", 1.0, 0.3333, 0.1615], ["N", 0.0, 0.5, 0.1748], ["N", 0.1667, 0.8333, 0.1748], ["N", 0.0, 0.0, 0.1748], ["N", 0.1667, 0.3333, 0.1748], ["N", 0.3333, 0.6667, 0.1748], ["N", 0.3333, 0.1667, 0.1748], ["N", 0.5, 0.5, 0.1748], ["N", 0.6667, 0.8333, 0.1748], ["N", 0.5, 0.0, 0.1748], ["N", 0.6667, 0.3333, 0.1748], ["N", 0.8333, 0.6667, 0.1748], ["N", 0.8333, 0.1667, 0.1748], ["Ga", 0.0, 0.5, 0.2153], ["Ga", 0.1667, 0.8333, 0.2153], ["Ga", 0.0, 0.0, 0.2153], ["Ga", 0.1667, 0.3333, 0.2153], ["Ga", 0.3333, 0.6667, 0.2153], ["Ga", 0.3333, 0.1667, 0.2153], ["Ga", 0.5, 0.5, 0.2153], ["Ga", 0.6667, 0.8333, 0.2153], ["Ga", 0.5, 0.0, 0.2153], ["Ga", 0.6667, 0.3333, 0.2153], ["Ga", 0.8333, 0.6667, 0.2153], ["Ga", 0.8333, 0.1667, 0.2153], ["N", 0.1667, 0.6667, 0.2286], ["N", 0.3333, 1.0, 0.2286], ["N", 0.1667, 0.1667, 0.2286], ["N", 0.3333, 0.5, 0.2286], ["N", 0.5, 0.8333, 0.2286], ["N", 0.5, 0.3333, 0.2286], ["N", 0.6667, 0.6667, 0.2286], ["N", 0.8333, 1.0, 0.2286], ["N", 0.6667, 0.1667, 0.2286], ["N", 0.8333, 0.5, 0.2286], ["N", 0.0, 0.8333, 0.2286], ["N", 1.0, 0.3333, 0.2286], ["H", 0.3333, 1.0, 0.2497], ["H", 0.1667, 0.1667, 0.2497], ["H", 0.3333, 0.5, 0.2497], ["H", 0.5, 0.8333, 0.2497], ["H", 0.6667, 0.6667, 0.2497], ["H", 0.6667, 0.1667, 0.2497], ["H", 0.8333, 0.5, 0.2497], ["H", 0.0, 0.8333, 0.2497], ["H", 1.0, 0.3333, 0.2497], ["O", 0.9627, 0.915, 0.7547], ["B", 0.3697, 0.5371, 0.7017], ["O", 0.9297, 0.8608, 0.91], ["O", 0.8167, 0.6443, 0.6174], ["O", 0.5869, 0.2977, 0.7867], ["O", 0.2283, 0.5801, 0.857], ["B", 0.9976, 0.8998, 0.7285], ["B", 0.0603, 0.8574, 0.6308], ["O", 0.6611, 0.8981, 0.8166], ["B", 0.0208, 0.0257, 0.7731], ["O", 0.8659, 0.388, 0.6599], ["O", 0.52, 0.2191, 0.8441], ["O", 0.466, 0.6751, 0.7003], ["O", 0.863, 0.898, 0.6593], ["O", 0.5366, 0.8444, 0.9253], ["O", 0.3309, 0.0378, 0.7887], ["O", 0.7585, 0.0926, 0.6636], ["O", 0.687, 0.5881, 0.7215], ["O", 0.4475, 0.9044, 0.823], ["O", 0.155, 0.6978, 0.8885], ["O", 0.6648, 0.8963, 0.6955], ["O", 0.9418, 0.0079, 0.9625], ["O", 0.7865, 0.6013, 0.9626], ["B", 0.9869, 0.409, 0.6715], ["O", 0.4956, 0.1671, 0.6089], ["O", 0.156, 0.8451, 0.6172], ["B", 0.7275, 0.4764, 0.9496], ["O", 0.4311, 0.6956, 0.8111], ["B", 0.6035, 0.1702, 0.7085], ["B", 0.1263, 0.5296, 0.6315], ["O", 0.6895, 0.7808, 0.9045], ["Hf", 0.2464, 0.6758, 0.8224], ["O", 0.2795, 0.4938, 0.7238], ["O", 0.2207, 0.5353, 0.9047], ["O", 0.215, 0.3461, 0.8785], ["O", 0.4358, 0.3799, 0.8007], ["O", 0.7812, 0.6737, 0.6778], ["B", 0.8231, 0.1332, 0.639], ["O", 0.3181, 0.0948, 0.96], ["O", 0.7279, 0.1719, 0.8938], ["B", 0.8012, 0.7602, 0.9013], ["B", 0.5199, 0.8314, 0.8165], ["O", 0.1141, 0.4894, 0.6589], ["B", 0.9325, 0.2806, 0.8525], ["O", 0.944, 0.3591, 0.8753], ["O", 0.8187, 0.1396, 0.9649], ["O", 0.169, 0.9812, 0.9215], ["B", 0.884, 0.7859, 0.6643], ["O", 0.3096, 0.1953, 0.6197], ["B", 0.7077, 0.513, 0.6207], ["O", 0.0712, 0.2651, 0.7302], ["O", 0.1363, 0.8529, 0.9632], ["B", 0.1687, 0.4003, 0.7387], ["O", 0.2786, 0.385, 0.8303], ["B", 0.2341, 0.1102, 0.7209], ["O", 0.702, 0.3507, 0.963], ["B", 0.8535, 0.0461, 0.9521], ["O", 0.1601, 0.0961, 0.7784], ["B", 0.0636, 0.8982, 0.9033], ["O", 0.0867, 0.529, 0.8015], ["B", 0.8529, 0.383, 0.6312], ["O", 0.3054, 0.0917, 0.7426], ["Hf", 0.4928, 0.1006, 0.8121], ["O", 0.1918, 0.3626, 0.9625], ["B", 0.7668, 0.0239, 0.6874], ["O", 0.5709, 0.4716, 0.617], ["O", 0.4272, 0.1606, 0.657], ["O", 0.0067, 0.7972, 0.6557], ["O", 0.9162, 0.3134, 0.7808], ["O", 0.6814, 0.177, 0.73], ["B", 0.8481, 0.2989, 0.8962], ["O", 0.5148, 0.0541, 0.9657], ["B", 0.1975, 0.6023, 0.8835], ["B", 0.1967, 0.9682, 0.9479], ["O", 0.3036, 0.2331, 0.707], ["O", 0.0493, 0.2866, 0.8414], ["O", 0.6214, 0.803, 0.9656], ["B", 0.0533, 0.4278, 0.7824], ["Hf", 0.7424, 0.293, 0.7633], ["O", 0.0079, 0.9485, 0.6197], ["B", 0.6828, 0.5143, 0.7442], ["O", 0.57, 0.4753, 0.7613], ["O", 0.6577, 0.3983, 0.8764], ["B", 0.5337, 0.387, 0.7833], ["O", 0.7373, 0.3983, 0.6209], ["B", 0.5051, 0.1635, 0.6784], ["O", 0.3223, 0.4059, 0.9215], ["B", 0.7042, 0.5009, 0.8962], ["B", 0.2642, 0.0725, 0.7697], ["B", 0.4437, 0.1017, 0.9493], ["O", 0.9925, 0.4832, 0.6178], ["O", 0.5015, 0.1544, 0.9253], ["O", 0.6522, 0.113, 0.7884], ["B", 0.5431, 0.852, 0.632], ["O", 0.173, 0.7837, 0.8418], ["Hf", 0.8021, 0.0887, 0.8064], ["B", 0.1424, 0.7832, 0.8688], ["O", 0.6363, 0.8222, 0.6191], ["B", 0.919, 0.9734, 0.6364], ["O", 0.7822, 0.007, 0.9269], ["O", 0.1703, 0.3053, 0.6193], ["O", 0.8808, 0.0965, 0.7046], ["B", 0.5429, 0.7885, 0.6836], ["O", 0.1039, 0.0069, 0.7137], ["O", 0.4983, 0.796, 0.6582], ["O", 0.9247, 0.7736, 0.7159], ["B", 0.2929, 0.299, 0.6839], ["O", 0.2155, 0.2231, 0.6616], ["O", 0.0955, 0.8697, 0.878], ["B", 0.672, 0.8757, 0.919], ["O", 0.3728, 0.7216, 0.9624], ["O", 0.1541, 0.4436, 0.7642], ["O", 0.8113, 0.1944, 0.8395], ["B", 0.3184, 0.407, 0.9498], ["B", 0.9765, 0.2343, 0.7093], ["O", 0.684, 0.4565, 0.9229], ["O", 0.9381, 0.0577, 0.7875], ["O", 0.871, 0.3546, 0.9224], ["B", 0.5041, 0.7858, 0.9519], ["B", 0.4203, 0.1758, 0.6297], ["O", 0.9806, 0.3456, 0.6961], ["O", 0.2461, 0.6002, 0.6179], ["B", 0.7967, 0.6764, 0.7058], ["O", 0.7775, 0.6388, 0.8891], ["O", 0.7802, 0.4762, 0.7496], ["O", 0.4913, 0.9295, 0.6209], ["B", 0.2309, 0.2483, 0.6337], ["O", 0.4929, 0.4185, 0.849], ["O", 0.9003, 0.0788, 0.6276], ["O", 0.6009, 0.2789, 0.6937], ["B", 0.2509, 0.4295, 0.9015], ["Hf", 0.6955, 0.1801, 0.9336], ["O", 0.5029, 0.0543, 0.6933], ["O", 0.3637, 0.4415, 0.6828], ["B", 0.5576, 0.3443, 0.8564], ["B", 0.1848, 0.3499, 0.8514], ["O", 0.4411, 0.443, 0.9634], ["B", 0.405, 0.396, 0.8273], ["O", 0.8214, 0.2317, 0.6212]]}, "structure_after_r2scan": {"lattice_angstrom": [[9.567, 5.524, 0.0], [-9.567, 5.524, 0.0], [0.0, 0.0, 48.248]], "sites_fractional": [["Ga", 0.0004, 0.5025, 0.5783], ["Ga", 0.1682, 0.8348, 0.5798], ["Ga", 0.0021, 0.9974, 0.5792], ["Ga", 0.1727, 0.3319, 0.5827], ["Ga", 0.327, 0.6626, 0.5821], ["Ga", 0.3457, 0.1698, 0.5815], ["Ga", 0.5129, 0.503, 0.5819], ["Ga", 0.6605, 0.8312, 0.5816], ["Ga", 0.5023, 0.9975, 0.5842], ["Ga", 0.6565, 0.3231, 0.5837], ["Ga", 0.8356, 0.6679, 0.5789], ["Ga", 0.838, 0.1742, 0.5817], ["N", 0.1655, 0.6682, 0.5668], ["N", 0.3372, 0.9989, 0.5685], ["N", 0.1708, 0.1642, 0.569], ["N", 0.3398, 0.4994, 0.5701], ["N", 0.493, 0.8274, 0.5679], ["N", 0.5026, 0.3364, 0.5664], ["N", 0.67, 0.6717, 0.5673], ["N", 0.8345, 0.0026, 0.5694], ["N", 0.6691, 0.1653, 0.5691], ["N", 0.8294, 0.4949, 0.5675], ["N", 0.0007, 0.833, 0.5666], ["N", 0.0071, 0.3348, 0.5686], ["Ga", 0.1673, 0.6675, 0.5271], ["Ga", 0.3349, 0.0003, 0.5281], ["Ga", 0.1681, 0.167, 0.5281], ["Ga", 0.3351, 0.5004, 0.5288], ["Ga", 0.4984, 0.8326, 0.5281], ["Ga", 0.5008, 0.3341, 0.5272], ["Ga", 0.6662, 0.6671, 0.5275], ["Ga", 0.8325, 0.0, 0.5281], ["Ga", 0.6662, 0.1666, 0.5285], ["Ga", 0.8317, 0.4985, 0.5276], ["Ga", 0.0, 0.8328, 0.5267], ["Ga", 0.0011, 0.3329, 0.5278], ["N", 0.0, 0.5, 0.5144], ["N", 0.1667, 0.8333, 0.5144], ["N", 0.0, 0.0, 0.5144], ["N", 0.1667, 0.3333, 0.5144], ["N", 0.3333, 0.6667, 0.5144], ["N", 0.3333, 0.1667, 0.5144], ["N", 0.5, 0.5, 0.5144], ["N", 0.6667, 0.8333, 0.5144], ["N", 0.5, 0.0, 0.5144], ["N", 0.6667, 0.3333, 0.5144], ["N", 0.8333, 0.6667, 0.5144], ["N", 0.8333, 0.1667, 0.5144], ["Ga", 0.0, 0.5, 0.4739], ["Ga", 0.1667, 0.8333, 0.4739], ["Ga", 0.0, 0.0, 0.4739], ["Ga", 0.1667, 0.3333, 0.4739], ["Ga", 0.3333, 0.6667, 0.4739], ["Ga", 0.3333, 0.1667, 0.4739], ["Ga", 0.5, 0.5, 0.4739], ["Ga", 0.6667, 0.8333, 0.4739], ["Ga", 0.5, 0.0, 0.4739], ["Ga", 0.6667, 0.3333, 0.4739], ["Ga", 0.8333, 0.6667, 0.4739], ["Ga", 0.8333, 0.1667, 0.4739], ["N", 0.1667, 0.6667, 0.4606], ["N", 0.3333, 1.0, 0.4606], ["N", 0.1667, 0.1667, 0.4606], ["N", 0.3333, 0.5, 0.4606], ["N", 0.5, 0.8333, 0.4606], ["N", 0.5, 0.3333, 0.4606], ["N", 0.6667, 0.6667, 0.4606], ["N", 0.8333, 1.0, 0.4606], ["N", 0.6667, 0.1667, 0.4606], ["N", 0.8333, 0.5, 0.4606], ["N", 0.0, 0.8333, 0.4606], ["N", 1.0, 0.3333, 0.4606], ["Ga", 0.1667, 0.6667, 0.42], ["Ga", 0.3333, 1.0, 0.42], ["Ga", 0.1667, 0.1667, 0.42], ["Ga", 0.3333, 0.5, 0.42], ["Ga", 0.5, 0.8333, 0.42], ["Ga", 0.5, 0.3333, 0.42], ["Ga", 0.6667, 0.6667, 0.42], ["Ga", 0.8333, 1.0, 0.42], ["Ga", 0.6667, 0.1667, 0.42], ["Ga", 0.8333, 0.5, 0.42], ["Ga", 0.0, 0.8333, 0.42], ["Ga", 1.0, 0.3333, 0.42], ["N", 0.0, 0.5, 0.4068], ["N", 0.1667, 0.8333, 0.4068], ["N", 0.0, 0.0, 0.4068], ["N", 0.1667, 0.3333, 0.4068], ["N", 0.3333, 0.6667, 0.4068], ["N", 0.3333, 0.1667, 0.4068], ["N", 0.5, 0.5, 0.4068], ["N", 0.6667, 0.8333, 0.4068], ["N", 0.5, 0.0, 0.4068], ["N", 0.6667, 0.3333, 0.4068], ["N", 0.8333, 0.6667, 0.4068], ["N", 0.8333, 0.1667, 0.4068], ["Ga", 0.0, 0.5, 0.3662], ["Ga", 0.1667, 0.8333, 0.3662], ["Ga", 0.0, 0.0, 0.3662], ["Ga", 0.1667, 0.3333, 0.3662], ["Ga", 0.3333, 0.6667, 0.3662], ["Ga", 0.3333, 0.1667, 0.3662], ["Ga", 0.5, 0.5, 0.3662], ["Ga", 0.6667, 0.8333, 0.3662], ["Ga", 0.5, 0.0, 0.3662], ["Ga", 0.6667, 0.3333, 0.3662], ["Ga", 0.8333, 0.6667, 0.3662], ["Ga", 0.8333, 0.1667, 0.3662], ["N", 0.1667, 0.6667, 0.3529], ["N", 0.3333, 1.0, 0.3529], ["N", 0.1667, 0.1667, 0.3529], ["N", 0.3333, 0.5, 0.3529], ["N", 0.5, 0.8333, 0.3529], ["N", 0.5, 0.3333, 0.3529], ["N", 0.6667, 0.6667, 0.3529], ["N", 0.8333, 1.0, 0.3529], ["N", 0.6667, 0.1667, 0.3529], ["N", 0.8333, 0.5, 0.3529], ["N", 0.0, 0.8333, 0.3529], ["N", 1.0, 0.3333, 0.3529], ["H", 0.3333, 1.0, 0.3318], ["H", 0.1667, 0.1667, 0.3318], ["H", 0.3333, 0.5, 0.3318], ["H", 0.5, 0.8333, 0.3318], ["H", 0.6667, 0.6667, 0.3318], ["H", 0.6667, 0.1667, 0.3318], ["H", 0.8333, 0.5, 0.3318], ["H", 0.0, 0.8333, 0.3318], ["H", 1.0, 0.3333, 0.3318], ["Ga", 0.9999, 0.4992, 0.006], ["Ga", 0.1611, 0.8368, 0.9996], ["Ga", 0.9884, 0.9976, 0.9982], ["Ga", 0.1718, 0.3366, 0.9988], ["Ga", 0.3385, 0.6723, 0.9987], ["Ga", 0.3324, 0.1609, 0.9997], ["Ga", 0.4917, 0.4954, 0.998], ["Ga", 0.6589, 0.8275, 0.0019], ["Ga", 0.5004, 0.0022, 0.0021], ["Ga", 0.6693, 0.3337, 0.001], ["Ga", 0.8254, 0.6598, 0.9989], ["Ga", 0.8317, 0.1639, 0.0028], ["N", 0.1667, 0.6698, 0.0116], ["N", 0.3302, 0.9969, 0.0142], ["N", 0.1642, 0.1623, 0.0113], ["N", 0.3323, 0.5045, 0.0136], ["N", 0.4976, 0.8369, 0.015], ["N", 0.4983, 0.3294, 0.0123], ["N", 0.6599, 0.6588, 0.0131], ["N", 0.8267, 0.9956, 0.0148], ["N", 0.6687, 0.1694, 0.0147], ["N", 0.8346, 0.4998, 0.0147], ["N", 0.99, 0.8306, 0.0122], ["N", 0.0026, 0.3328, 0.0132], ["Ga", 0.1692, 0.6692, 0.0537], ["Ga", 0.3331, 0.9999, 0.0541], ["Ga", 0.1662, 0.1655, 0.0528], ["Ga", 0.334, 0.5012, 0.0534], ["Ga", 0.4999, 0.8338, 0.0544], ["Ga", 0.4993, 0.3331, 0.0532], ["Ga", 0.6653, 0.6649, 0.0533], ["Ga", 0.8325, 0.9985, 0.0544], ["Ga", 0.6667, 0.1671, 0.0545], ["Ga", 0.8323, 0.5005, 0.0548], ["Ga", 0.9977, 0.8331, 0.0529], ["Ga", 0.0011, 0.3323, 0.0544], ["N", 0.0, 0.5, 0.0671], ["N", 0.1667, 0.8333, 0.0671], ["N", 0.0, 0.0, 0.0671], ["N", 0.1667, 0.3333, 0.0671], ["N", 0.3333, 0.6667, 0.0671], ["N", 0.3333, 0.1667, 0.0671], ["N", 0.5, 0.5, 0.0671], ["N", 0.6667, 0.8333, 0.0671], ["N", 0.5, 0.0, 0.0671], ["N", 0.6667, 0.3333, 0.0671], ["N", 0.8333, 0.6667, 0.0671], ["N", 0.8333, 0.1667, 0.0671], ["Ga", 0.0, 0.5, 0.1077], ["Ga", 0.1667, 0.8333, 0.1077], ["Ga", 0.0, 0.0, 0.1077], ["Ga", 0.1667, 0.3333, 0.1077], ["Ga", 0.3333, 0.6667, 0.1077], ["Ga", 0.3333, 0.1667, 0.1077], ["Ga", 0.5, 0.5, 0.1077], ["Ga", 0.6667, 0.8333, 0.1077], ["Ga", 0.5, 0.0, 0.1077], ["Ga", 0.6667, 0.3333, 0.1077], ["Ga", 0.8333, 0.6667, 0.1077], ["Ga", 0.8333, 0.1667, 0.1077], ["N", 0.1667, 0.6667, 0.1209], ["N", 0.3333, 1.0, 0.1209], ["N", 0.1667, 0.1667, 0.1209], ["N", 0.3333, 0.5, 0.1209], ["N", 0.5, 0.8333, 0.1209], ["N", 0.5, 0.3333, 0.1209], ["N", 0.6667, 0.6667, 0.1209], ["N", 0.8333, 1.0, 0.1209], ["N", 0.6667, 0.1667, 0.1209], ["N", 0.8333, 0.5, 0.1209], ["N", 0.0, 0.8333, 0.1209], ["N", 1.0, 0.3333, 0.1209], ["Ga", 0.1667, 0.6667, 0.1615], ["Ga", 0.3333, 1.0, 0.1615], ["Ga", 0.1667, 0.1667, 0.1615], ["Ga", 0.3333, 0.5, 0.1615], ["Ga", 0.5, 0.8333, 0.1615], ["Ga", 0.5, 0.3333, 0.1615], ["Ga", 0.6667, 0.6667, 0.1615], ["Ga", 0.8333, 1.0, 0.1615], ["Ga", 0.6667, 0.1667, 0.1615], ["Ga", 0.8333, 0.5, 0.1615], ["Ga", 0.0, 0.8333, 0.1615], ["Ga", 1.0, 0.3333, 0.1615], ["N", 0.0, 0.5, 0.1748], ["N", 0.1667, 0.8333, 0.1748], ["N", 0.0, 0.0, 0.1748], ["N", 0.1667, 0.3333, 0.1748], ["N", 0.3333, 0.6667, 0.1748], ["N", 0.3333, 0.1667, 0.1748], ["N", 0.5, 0.5, 0.1748], ["N", 0.6667, 0.8333, 0.1748], ["N", 0.5, 0.0, 0.1748], ["N", 0.6667, 0.3333, 0.1748], ["N", 0.8333, 0.6667, 0.1748], ["N", 0.8333, 0.1667, 0.1748], ["Ga", 0.0, 0.5, 0.2153], ["Ga", 0.1667, 0.8333, 0.2153], ["Ga", 0.0, 0.0, 0.2153], ["Ga", 0.1667, 0.3333, 0.2153], ["Ga", 0.3333, 0.6667, 0.2153], ["Ga", 0.3333, 0.1667, 0.2153], ["Ga", 0.5, 0.5, 0.2153], ["Ga", 0.6667, 0.8333, 0.2153], ["Ga", 0.5, 0.0, 0.2153], ["Ga", 0.6667, 0.3333, 0.2153], ["Ga", 0.8333, 0.6667, 0.2153], ["Ga", 0.8333, 0.1667, 0.2153], ["N", 0.1667, 0.6667, 0.2286], ["N", 0.3333, 1.0, 0.2286], ["N", 0.1667, 0.1667, 0.2286], ["N", 0.3333, 0.5, 0.2286], ["N", 0.5, 0.8333, 0.2286], ["N", 0.5, 0.3333, 0.2286], ["N", 0.6667, 0.6667, 0.2286], ["N", 0.8333, 1.0, 0.2286], ["N", 0.6667, 0.1667, 0.2286], ["N", 0.8333, 0.5, 0.2286], ["N", 0.0, 0.8333, 0.2286], ["N", 1.0, 0.3333, 0.2286], ["H", 0.3333, 1.0, 0.2497], ["H", 0.1667, 0.1667, 0.2497], ["H", 0.3333, 0.5, 0.2497], ["H", 0.5, 0.8333, 0.2497], ["H", 0.6667, 0.6667, 0.2497], ["H", 0.6667, 0.1667, 0.2497], ["H", 0.8333, 0.5, 0.2497], ["H", 0.0, 0.8333, 0.2497], ["H", 1.0, 0.3333, 0.2497], ["O", 0.02, 0.9784, 0.7579], ["B", 0.4265, 0.6037, 0.7007], ["O", 0.9585, 0.9092, 0.9053], ["O", 0.8243, 0.6538, 0.6172], ["O", 0.6603, 0.379, 0.7937], ["O", 0.3101, 0.6361, 0.8611], ["B", 0.0546, 0.9792, 0.7311], ["B", 0.0573, 0.8588, 0.6312], ["O", 0.7593, 0.994, 0.8191], ["B", 0.0883, 0.0834, 0.7772], ["O", 0.8845, 0.4153, 0.6604], ["O", 0.5422, 0.2545, 0.8471], ["O", 0.5329, 0.7372, 0.6996], ["O", 0.8689, 0.9099, 0.6603], ["O", 0.5335, 0.8279, 0.924], ["O", 0.4282, 0.1157, 0.7897], ["O", 0.8294, 0.1531, 0.6671], ["O", 0.752, 0.6935, 0.7342], ["O", 0.532, 0.9724, 0.8235], ["O", 0.2097, 0.7326, 0.892], ["O", 0.7212, 0.9637, 0.7], ["O", 0.9344, 0.0026, 0.962], ["O", 0.7871, 0.6032, 0.963], ["B", 0.0085, 0.4512, 0.6729], ["O", 0.4938, 0.1857, 0.6098], ["O", 0.1519, 0.8446, 0.6173], ["B", 0.7291, 0.4787, 0.9499], ["O", 0.5394, 0.7694, 0.821], ["B", 0.6696, 0.2803, 0.7094], ["B", 0.142, 0.557, 0.6315], ["O", 0.7102, 0.7892, 0.9062], ["Hf", 0.3478, 0.749, 0.828], ["O", 0.3352, 0.5714, 0.7222], ["O", 0.2435, 0.5458, 0.906], ["O", 0.1969, 0.3501, 0.8773], ["O", 0.47, 0.4167, 0.8055], ["O", 0.8071, 0.7065, 0.6863], ["B", 0.8522, 0.1609, 0.6401], ["O", 0.3354, 0.1048, 0.9601], ["O", 0.7544, 0.1983, 0.893], ["B", 0.834, 0.789, 0.9028], ["B", 0.6178, 0.9102, 0.821], ["O", 0.1332, 0.5292, 0.6593], ["B", 0.9308, 0.3332, 0.8516], ["O", 0.957, 0.4041, 0.8757], ["O", 0.8326, 0.154, 0.9646], ["O", 0.1891, 0.0016, 0.9214], ["B", 0.8976, 0.8056, 0.6683], ["O", 0.3188, 0.2237, 0.623], ["B", 0.7174, 0.5218, 0.6208], ["O", 0.1292, 0.3483, 0.7318], ["O", 0.1419, 0.8688, 0.9632], ["B", 0.2293, 0.4842, 0.7387], ["O", 0.2693, 0.3793, 0.8293], ["B", 0.2973, 0.1942, 0.7257], ["O", 0.7039, 0.3526, 0.9632], ["B", 0.8533, 0.0505, 0.9521], ["O", 0.2164, 0.1142, 0.7868], ["B", 0.0886, 0.9246, 0.9018], ["O", 0.1849, 0.6094, 0.8061], ["B", 0.8695, 0.4011, 0.6318], ["O", 0.3727, 0.1923, 0.7482], ["Hf", 0.5839, 0.174, 0.8152], ["O", 0.1908, 0.3507, 0.9618], ["B", 0.8246, 0.091, 0.6923], ["O", 0.5803, 0.4785, 0.6164], ["O", 0.4859, 0.253, 0.6577], ["O", 0.0111, 0.8064, 0.6569], ["O", 0.9942, 0.4111, 0.7834], ["O", 0.746, 0.2924, 0.7315], ["B", 0.8685, 0.3304, 0.8972], ["O", 0.5249, 0.0534, 0.965], ["B", 0.2545, 0.6394, 0.8862], ["B", 0.211, 0.9834, 0.9478], ["O", 0.3596, 0.3099, 0.7092], ["O", 0.0374, 0.3096, 0.8401], ["O", 0.6218, 0.8037, 0.9653], ["B", 0.1353, 0.5183, 0.7849], ["Hf", 0.8126, 0.3844, 0.7673], ["O", 0.0044, 0.9487, 0.6197], ["B", 0.7487, 0.6117, 0.7555], ["O", 0.6365, 0.5637, 0.7734], ["O", 0.6787, 0.4527, 0.8752], ["B", 0.591, 0.4553, 0.7914], ["O", 0.7495, 0.4092, 0.6213], ["B", 0.5667, 0.2628, 0.6792], ["O", 0.3129, 0.3856, 0.9201], ["B", 0.7273, 0.5286, 0.8986], ["B", 0.3379, 0.1378, 0.7748], ["B", 0.4576, 0.1057, 0.9488], ["O", 0.0074, 0.5021, 0.6177], ["O", 0.5131, 0.1555, 0.9245], ["O", 0.7344, 0.1904, 0.7859], ["B", 0.5773, 0.8851, 0.6323], ["O", 0.2693, 0.8506, 0.8479], ["Hf", 0.8891, 0.183, 0.8061], ["B", 0.2043, 0.8225, 0.8726], ["O", 0.6383, 0.819, 0.6189], ["B", 0.9171, 0.9764, 0.6363], ["O", 0.7709, 0.011, 0.9279], ["O", 0.1688, 0.3188, 0.6211], ["O", 0.9327, 0.1665, 0.7104], ["B", 0.6079, 0.8586, 0.6857], ["O", 0.1698, 0.0861, 0.7187], ["O", 0.57, 0.8798, 0.6606], ["O", 0.9723, 0.8706, 0.7141], ["B", 0.3378, 0.3631, 0.6853], ["O", 0.2467, 0.2806, 0.665], ["O", 0.1223, 0.8801, 0.8789], ["B", 0.6734, 0.873, 0.9194], ["O", 0.3717, 0.7159, 0.962], ["O", 0.226, 0.5366, 0.764], ["O", 0.8162, 0.277, 0.8355], ["B", 0.3167, 0.3978, 0.9486], ["B", 0.0242, 0.307, 0.7129], ["O", 0.6851, 0.4582, 0.9232], ["O", 0.0237, 0.1492, 0.7871], ["O", 0.8851, 0.3747, 0.924], ["B", 0.5023, 0.7787, 0.9511], ["B", 0.4425, 0.2238, 0.6313], ["O", 0.0117, 0.4087, 0.6993], ["O", 0.2628, 0.6253, 0.6181], ["B", 0.8415, 0.754, 0.713], ["O", 0.8284, 0.6664, 0.8973], ["O", 0.8466, 0.572, 0.7581], ["O", 0.5319, 0.9653, 0.6197], ["B", 0.2442, 0.2808, 0.6367], ["O", 0.4706, 0.4201, 0.855], ["O", 0.8952, 0.0791, 0.6263], ["O", 0.6499, 0.3807, 0.6953], ["B", 0.2526, 0.4287, 0.901], ["Hf", 0.7107, 0.192, 0.9328], ["O", 0.5832, 0.1611, 0.693], ["O", 0.4108, 0.5048, 0.6816], ["B", 0.5634, 0.3727, 0.8596], ["B", 0.1758, 0.3531, 0.85], ["O", 0.4424, 0.4459, 0.9621], ["B", 0.4053, 0.4053, 0.8303], ["O", 0.8423, 0.2532, 0.6221]]}, "definitions": "The barrier for holes is the channel's valence edge less the insulator's, and that for electrons is the insulator's conduction edge less the channel's. By our own rule, the glass's valence edge passes over one filled level for every 20 anions, which in oxides usually puts it 0.2 to 0.7 eV under the highest, and with nitrogen can put it further. Its conduction edge passes over up to as many empty levels that are spread over fewer than ten atoms.", "notes_on_the_results": {"known_limit": "Against 12 measured cases on GaN and SiC, ten of this method's conduction edges were within about 0.8 eV, as often high as low. MgO's was about 3 eV too low, and that of an oxide of Al and Ti 1.5 eV too high. So a change in the barrier for electrons between insulators was no better than predicting none. "}, "run_times": ["r²SCAN and HSE06 on the channel's crystal (4 atoms): 11 s on 16 vCPUs (Intel Xeon).", "melt, quench and vibrations of the glass with PET-MAD, 6 runs (125 atoms): 3,006 to 3,530 s each on 4 vCPUs (AMD EPYC, Intel Xeon).", "r²SCAN relaxation of the glass in the DFT code, 6 runs (125 atoms): 363 to 659 s each on 16 vCPUs (AMD EPYC).", "levels of the glass in the DFT code, once with HSE06 and twice with dielectric-dependent PBE0, 6 runs (125 atoms): 236 to 703 s each on 16 vCPUs (AMD EPYC, Intel Xeon).", "melt and quench of the insulator on the channel with PET-MAD, 10 runs (307 atoms): 1,235 to 3,859 s each on 16 vCPUs (AMD EPYC).", "r²SCAN relaxation of the stack in the DFT code, 10 runs (397 atoms): 432 to 1,212 s each on 16 vCPUs (AMD EPYC, Intel Xeon)."]}